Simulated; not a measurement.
{"formula": "CaCu2F8", "space_group": "I422", "property": "phonon spectrum", "method": {"name": "harmonic phonons by finite displacements in r²SCAN", "program": "Our DFT code for the forces and phonopy 4.13 for the dynamical matrices, with our own scripts for the force constants, their interpolation and the sums", "known_error": "In our tests of r²SCAN, 11 of 136 crystals with a measured structure had an imaginary mode, and in 7 crystals whose lowest mode was at 20i to 73i cm⁻¹, VASP's lay within 9 cm⁻¹ of it. Those tests had phonopy's usual interpolation, and not this one, which hasn't been tested against measurement. It's least sure for the softest sound waves, which it can make too stiff or too soft, above all in layers, chains or molecules."}, "notes": ["The force constants are from frozen waves at 4 distinct wavevectors, on a superlattice that is at least 10 Å across.", "The LO–TO splitting is from Born charges and ε∞ found by perturbation theory in our DFT code with r²SCAN.", "The optical frequencies at Γ are without the shift of the longitudinal modes.", "The zone's boundary is listed only where a wave doubles the cell.", "A negative frequency is an imaginary one.", "Wavevectors q are in the reciprocal axes of the conventional cell.", "The remaining notes are on the crystal's structure and ground state.", "In our tests on oxides and fluorides of Cu or Ag that is beyond divalent, the gap in r²SCAN was typically 45 to 65% narrower than HSE06's, which may itself be too wide."], "caution": "Some of these results are doubtful; see the notes after them.", "structure": {"cell": {"a": 5.328, "c": 10.213}, "sites": [["Ca", "2a", 0, 0, 0], ["Cu", "4d", 0, 0.5, 0.25], ["F", "16k", 0.1607, 0.327, 0.8698]], "relaxed_in": "r²SCAN", "starting_structure": "a calculated one from the Alexandria database"}, "values": {"has_imaginary_modes": true, "most_imaginary_frequency_cm-1": -34, "most_imaginary_at": "q = (0, 0, 1)", "highest_frequency_cm-1": 711, "optical_frequencies_at_gamma_cm-1": [45, 49, 49, 131, 131, 160, 187, 187, 192, 201, 210, 210, 264, 273, 278, 298, 298, 310, 311, 314, 325, 325, 525, 525, 581, 586, 653, 660, 660, 664], "highest_longitudinal_frequency_at_gamma_cm-1": 710, "frequencies_at_zone_boundary_cm-1": {"q = (0, 0, 1)": [-34, -34, 39, 83, 83, 107, 116, 116, 153, 153, 157, 204, 211, 240, 240, 260, 281, 282, 293, 293, 308, 323, 328, 328, 330, 517, 517, 581, 582, 656, 670, 670, 711], "q = (1/2, 1/2, 0)": [27, 53, 62, 66, 94, 101, 106, 130, 133, 163, 183, 194, 201, 228, 234, 263, 285, 292, 296, 301, 303, 319, 320, 326, 328, 516, 534, 579, 582, 657, 661, 669, 683], "q = (1/2, 0, 1/2)": [33, 45, 64, 78, 93, 105, 111, 116, 148, 150, 176, 188, 197, 240, 244, 248, 275, 288, 293, 298, 304, 319, 326, 330, 340, 521, 525, 579, 580, 660, 660, 676, 686]}, "dispersion_cm-1": {"(ζ, 0, 0)": {"ζ = 0": [0, 0, 0, 45, 49, 49, 131, 141, 160, 187, 188, 192, 201, 210, 221, 264, 273, 278, 298, 310, 311, 314, 316, 325, 357, 525, 527, 581, 586, 653, 660, 664, 692], "ζ = 1/2*": [36, 46, 68, 79, 86, 106, 108, 120, 146, 151, 179, 182, 209, 226, 243, 255, 270, 286, 296, 300, 308, 320, 322, 332, 340, 519, 525, 577, 581, 660, 670, 671, 683], "ζ = 1": [-34, -34, 39, 83, 83, 107, 116, 116, 153, 153, 157, 204, 211, 240, 240, 260, 281, 282, 293, 293, 308, 323, 328, 328, 330, 517, 517, 581, 582, 656, 670, 670, 711]}, "(ζ, ζ, 0)": {"ζ = 0": [0, 0, 0, 45, 49, 49, 131, 141, 160, 187, 188, 192, 201, 210, 221, 264, 273, 278, 298, 310, 311, 314, 316, 325, 357, 525, 527, 581, 586, 653, 660, 664, 692], "ζ = 1/12*": [-6, 11, 31, 46, 51, 60, 130, 139, 159, 181, 183, 194, 206, 214, 220, 264, 273, 278, 299, 309, 311, 313, 318, 325, 355, 524, 527, 581, 585, 654, 660, 664, 691], "ζ = 1/4*": [22, 41, 56, 61, 81, 88, 121, 124, 148, 170, 170, 195, 207, 225, 229, 256, 274, 284, 301, 308, 310, 313, 322, 328, 341, 519, 530, 581, 584, 658, 660, 664, 688], "ζ = 1/2": [27, 53, 62, 66, 94, 101, 106, 130, 133, 163, 183, 194, 201, 228, 234, 263, 285, 292, 296, 301, 303, 319, 320, 326, 328, 516, 534, 579, 582, 657, 661, 669, 683]}, "(0, 0, ζ)": {"ζ = 0": [0, 0, 0, 45, 49, 49, 131, 131, 160, 187, 187, 201, 205, 210, 210, 272, 273, 298, 298, 310, 311, 314, 323, 325, 325, 525, 525, 581, 586, 653, 660, 660, 710], "ζ = 1/2*": [-29, -15, 42, 51, 72, 75, 120, 136, 157, 159, 171, 202, 208, 227, 231, 267, 278, 293, 294, 300, 308, 320, 321, 328, 331, 520, 521, 581, 584, 655, 664, 666, 710], "ζ = 5/6*": [-36, -29, 40, 73, 87, 103, 113, 124, 151, 157, 157, 204, 210, 238, 240, 261, 281, 283, 292, 296, 308, 323, 325, 330, 330, 517, 518, 581, 582, 656, 669, 670, 711], "ζ = 1": [-34, -34, 39, 83, 83, 107, 116, 116, 153, 153, 157, 204, 211, 240, 240, 260, 281, 282, 293, 293, 308, 323, 328, 328, 330, 517, 517, 581, 582, 656, 670, 670, 711]}}, "density_of_states": {"bin_width_cm-1": 40, "percent_of_modes": [4, 9, 9, 8, 7, 7, 8, 15, 9, 0, 0, 0, 2, 4, 6, 0, 9, 3], "percent_imaginary": 0.4}, "mean_frequency_cm-1": null, "zero_point_energy_meV_per_atom": null, "vibrational_entropy_J_per_K_mol_atoms": null, "isochoric_heat_capacity_J_per_K_mol_atoms": null}, "ground_state": {"method": "r²SCAN", "program": "our DFT code", "energy_above_hull_meV_per_atom": 75, "magnetic_order": "none"}, "notes_on_the_results": {"notes": ["For the interpolation, each force constant, apart from the dipoles' part, which is summed by Ewald's method, is shared among its pair's periodic images, with weights that fall as the seventh power of their distance, and the shares are then adjusted to meet Born and Huang's conditions of rotational invariance and zero stress. That leaves the modes at the superlattice's own wavevectors as they were calculated.", "There are imaginary modes at 1 of the 4 wavevectors that were calculated. The lowest calculated mode is 34i cm⁻¹ at the zone-boundary point q = (0, 0, 1). It has 90% of its kinetic energy on F. F moves furthest. So the crystal would distort at 0 K, unless zero-point motion prevents it. Heat can make such a structure stable, which harmonic phonons can't show.", "The sums over the modes don't count as values, since they need every mode to be real. With every imaginary mode, which is 0.4% of all, taken as a real one of the same size, the sums over the zone give a mean frequency of 299 cm⁻¹, a zero-point energy of 55.7 meV per atom, and at 298 K an entropy of 25.5 and a heat capacity of 20.3 J/(K·mol of atoms). The lowest gap in the spectrum runs from 357 to 515 cm⁻¹.", "The dispersion's lines are in the reciprocal axes of the conventional cell, and run from Γ up to the wave that doubles the primitive cell. A point with * is interpolated, which is least sure for the lowest branches, and can make a real mode imaginary, or an imaginary one real. At ζ = 0 the longitudinal modes have their shift for that direction. A mode with * that lies below the lowest calculated one may be the interpolation's own error.", "The remaining notes are on the crystal's structure and ground state.", "The crystal's relaxation began in space group I222 with 11 atoms in the primitive cell, and ended within 0.03 Å of the higher symmetry of space group I422."]}, "run_times": {"this_property": ["Our DFT code, r²SCAN single point (11 atoms, 6×6×6 k-mesh): 17 s on 4 vCPUs (AMD EPYC).", "Our DFT code, r²SCAN single point, 41 runs: from 9 s (11 atoms, 6×6×6 k-mesh) to 27 s (22 atoms, 108 k-points) on 16 vCPUs (AMD EPYC), summing to 11 min.", "Our DFT code, r²SCAN DFPT permittivity and Born charges with their ground state (11 atoms, 5×5×5 k-mesh, further k-points of its own for the field's response): 15 s on 16 vCPUs (AMD EPYC).", "phonopy, phonon spectrum and thermal properties from given force constants (11 atoms): 4 s on 4 vCPUs (AMD EPYC).", "phonopy, phonon spectrum and thermal properties from given force constants (11 atoms): 16 s on 1 vCPU (Intel Xeon).", "phonopy, phonon density of states from given force constants (11 atoms): 6 s on 1 vCPU (Intel Xeon).", "phonopy, phonon dispersion from given force constants (11 atoms): 1 s on 1 vCPU (Intel Xeon).", "Together these used 3.1 vCPU-hours."]}}